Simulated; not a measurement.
{"formula": "NiPt3", "space_group": "P4/mmm", "property": "dilute substitutional solute", "of": {"solute": "Cu"}, "method": {"name": "r²SCAN supercell, relaxed in a fixed cell and corrected for its strain", "program": "dft", "known_error": "In pure non-magnetic metals, plain r²SCAN missed 22 measured heats of solution by 0.13 eV on average and up to 0.5, 32 changes of volume by 0.6 Å³ and up to 3.8, with transition metals' the worst, and 18 bindings with a vacancy by 0.07 eV and up to 0.2, and all three heats at saturation were 0.3 to 0.7 eV too high; no compound was checked; no magnet was checked in this functional."}, "notes": ["One atom of Cu took the place of one of Pt or Ni in a ferromagnetic supercell of 48 atoms that repeats every 9.3 Å, and the atoms were relaxed in the fixed cell. Each of three unlike sites was calculated.", "An element's sites are numbered in the order in which the structure lists them.", "The values leave out spin–orbit coupling.", "The remaining notes are on the crystal's structure and ground state.", "r²SCAN can give a metal moments that are too large, or that the real one lacks, and can choose the wrong order."], "structure": {"cell": {"a": 2.744, "c": 7.564}, "sites": [["Ni", "1a", 0, 0, 0], ["Pt", "1b", 0, 0, 0.5], ["Pt", "2h", 0.5, 0.5, 0.2284]], "relaxed_in": "r²SCAN", "starting_structure": "a calculated one from the Alexandria database"}, "values": {"replaces": "Pt", "site": ["Pt", "1b", 0, 0, 0.5], "heat_of_solution_from_its_element_eV": -0.26, "chemical_potential_of_the_replaced_atom_for_that_heat_from_its_element_eV": -0.03, "heat_of_solution_at_saturation_eV": 0.22, "change_of_volume_Å3_per_solute_atom": -3.0}, "ground_state": {"method": "r²SCAN", "program": "dft", "energy_above_hull_meV_per_atom": 3, "magnetic_order": "ferromagnetic"}, "notes_on_the_results": {"notes": ["Its heat of solution on Pt1 is −0.26 eV, counted from fcc Cu (space group Fm-3m), so dissolving it gives off heat. That is for the growth of the host that favours the solute most, with a chemical potential, counted from the element at 0 K, of −0.03 eV for Pt, in equilibrium with solid NiPt₂ from Alexandria and solid Ni₂Pt₇ from Alexandria. The heat would be −0.17 eV on Ni and 0.05 eV on Pt2, in the growth that favours each. At saturation the heat on Pt1 is 0.22 eV, with chemical potentials, counted from the elements at 0 K, of −0.47 eV for Cu and −0.03 eV for Pt, in equilibrium with solid NiPt₂ from Alexandria, solid Ni₂Pt₇ from Alexandria and solid Pt₃Cu from Alexandria. That heat depends on how stable solid NiPt₂, solid Ni₂Pt₇ and solid Pt₃Cu really are, for which only a predicted structure was used. The higher the heat at saturation, the less dissolves.", "With the Cu on Pt1, relaxing moves the nearest atoms: 12 Pt by 0.03 Å inwards. The Cu stays on the site, and as nearest neighbours has 12 Pt at 2.71 to 2.80 Å. By the cell's stress and the host's bulk modulus, each atom of Cu would shrink the crystal by 3.0 Å³, or 21% of a mean atom's volume. The Cu has next to no moment. It changes the crystal's net moment by −0.36 μB.", "On Ni the Cu would change the volume by +0.6 Å³, and has 8 Pt at 2.62 Å and 4 Ni at 2.74 Å. On Pt2 it would change the volume by −2.7 Å³, and has 4 Ni at 2.62 Å and 8 Pt at 2.71 to 2.74 Å.", "No site between the atoms was calculated. Each cell was relaxed again after the Cu had been pushed 0.3 Å off its place, so that no symmetry could hold it. That gained no more than 0.02 eV. A lower form may still have been missed. Zero-point motion and the entropy of vibrations are left out."]}, "run_times": {"this_property": ["Choice of a supercell: 3 s on 16 vCPUs (AMD EPYC).", "r²SCAN single point (4 atoms, 2,592 k-points, spin-polarised): 53 s on 4 vCPUs (AMD EPYC).", "r²SCAN single point, 2 runs (4 atoms, 2,592 k-points, spin-polarised): 48 to 60 s each on 4 vCPUs (AMD EPYC).", "r²SCAN single point, 9 runs (48 atoms, spin-polarised): from 39 s (24 k-points) to 7.9 min (6×6×6 k-mesh) on 16 vCPUs (AMD EPYC), summing to 24 min.", "r²SCAN relaxation in a fixed cell, 9 runs (48 atoms, 24 k-points, spin-polarised): from 54 s (4 steps) to 3.1 min (5 steps) on 16 vCPUs (AMD EPYC), summing to 14 min.", "Together these used 10 vCPU-hours.", "Its runs, timed or not, include those on the perfect crystal, but not any shared ones behind its elements' energies and its competing phases."]}}